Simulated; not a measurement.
{"formula": "BaTiO3", "space_group": "C222_1", "property": "point defect", "of": {"defect": "Sm on Ba's site", "site": ["Ba", "8c", 0.0146, 0.3343, 0.0966]}, "method": {"name": "r²SCAN supercell at one k-point, searched from several starting structures in PBEsol, corrected for its size, and set against HSE06's band edges, with the 4f electrons of Sm held in the core, as many as Sm³⁺ has", "program": "VASP 6.6.1, with our DFT code for the band edges and the permittivity, and pydefect 0.10.1 for the correction", "known_error": "This sort of defect wasn't checked systematically, but donors' levels deeper than 0.1 eV were 0.4 eV from measured ones on average, and anion vacancies' 0.6 eV; any level at which the 4f shell of Sm gains or loses an electron is missing, and so is any charge that needs one; formation energies were 0.5 eV off for Schottky and Frenkel pairs, nearly all in halides, and a like calculation of neutral oxygen vacancies was 0.8 eV off."}, "notes": ["Only the nearest neighbours are listed, so longer bonds may be left out. In such a compound of Ti, HSE06's gap may be too wide as well as too narrow, and the levels' depths err with it. The edges' error also passes into the formation energies of charged states, and of those with a shallow or localised carrier.", "The remaining notes are on the crystal's structure and ground state.", "The crystal lies 6 meV per atom above another structure of this formula, a measured one (COD 9016624) in space group R3m.", "A real form can lie above another if it is made at high pressure or temperature. DFT can also misrank two forms, as r²SCAN puts rutile above anatase, and hcp Co above bcc.", "The gap in r²SCAN is typically 20 to 30% too narrow, by our tests."], "caution": "Some of these results are doubtful; see the notes after them.", "structure": {"cell": {"a": 5.764, "b": 9.914, "c": 13.987}, "sites": [["Ba", "4b", 0, 0.0009, 0.25], ["Ba", "8c", 0.0146, 0.3343, 0.0966], ["Ti", "4a", 0.0271, 0, 0], ["Ti", "8c", 0.0237, 0.3314, 0.8461], ["O", "4b", 0, 0.5208, 0.25], ["O", "8c", 0.0004, 0.1644, 0.9196], ["O", "8c", 0.2244, 0.2557, 0.7532], ["O", "8c", 0.2473, 0.0822, 0.0806], ["O", "8c", 0.2489, 0.0844, 0.4191]], "relaxed_in": "r²SCAN", "starting_structure": "a calculated one from the Materials Project"}, "values": {"host_band_gap_eV": 3.6, "stable_charges": [1, 0], "further_charges_may_be_stable": true, "transition_levels": [{"charges": "+1/0", "above_valence_band_eV": null, "below_conduction_band_eV": null}], "formation_energy_with_fermi_level_at_valence_band_top_eV": {"+1": -3.07, "0": null}, "formation_energy_with_fermi_level_in_mid_gap_eV": -1.27, "growth_for_these_energies": {"favours_the_defect": "most", "chemical_potentials_from_elements_at_0_K_eV": {"Sm": -1.47, "Ba": -0.93}, "in_equilibrium_with": ["solid TiO from the Materials Project", "solid Sm₂TiO₅ from the Materials Project"]}, "unpaired_electrons_outside_4f_shells": {"+1": 0, "0": 1}}, "ground_state": {"method": "r²SCAN", "program": "our DFT code", "energy_above_hull_meV_per_atom": 6, "magnetic_order": "none"}, "notes_on_the_results": {"notes": ["Charges from +1 to −1 were calculated, in a supercell of 90 atoms whose images lie 9.9 Å apart. There, at one mean-value k-point, away from Γ, VASP relaxed eleven defect structures with PBEsol, and then, with r²SCAN, the best at each charge that the defect held. A relaxation stops, often at its first step in the second functional, once it is predicted to gain under 4 meV more in the first or 8 meV in the second, and that gain is counted. One that runs out of steps may have up to 50 meV left. The size correction (after Kumagai and Oba) uses a static permittivity taken as 29 to over 200 by axis. In our DFT code's perturbation theory with r²SCAN a polar vibration is too near zero in frequency to fix the permittivity, and that vibration is taken as real and very soft. Of two sites it is on the one that is lowest at a charge of +1, by 0.19 eV in PBEsol. Its other charges were started only there, and on another site its levels may differ.", "Aligned by the mean electrostatic potential, HSE06's valence-band top lies 0.72 eV below r²SCAN's, and its conduction-band bottom 0.42 eV above r²SCAN's, whose gap is 2.47 eV with the supercell's settings. Unless it is said below, a deep level stays put while those edges move, so its depth changes by that edge's shift.", "It isn't known whether the defect can turn negative.", "At a charge of +1, it has 8 O at 2.32 to 3.14 Å and 2 Ti at 3.25 to 3.48 Å, where Ba had 12 O at 2.80 to 3.03 Å and 2 Ti at 3.37 to 3.41 Å (of which 4 O are now 3.27 to 3.51 Å away), and lies 0.5 Å off the site. At a charge of 0 the defect has the localised electron. 35% of its orbital is on one Ti, with 44% in all on five more Ti, up to 5.7 Å away. The first Ti's 6 bonds to O, of 1.88 to 2.13 Å, change by between −0.04 and +0.07 Å.", "The 4f electrons of Sm are held in the core, so any band edge, level or trapping that they would bring is left out. At a charge of −1 the extra electrons spread widely from each of the search's usual starting structures that settled in PBEsol, whose conduction band lies too low. So four distorted starting structures were relaxed again at a k-point where that band lies 0.19 eV higher. None gave a settled structure with those electrons localised in the gap. A DX centre isn't ruled out.", "These further numbers aren't settled. The distortion that traps the electron costs 0.40 eV, so that its light would peak at 3.06 eV.", "At a charge of 0 the electron is loosely trapped. In our tests such ones came out up to 1.1 eV deeper than in HSE06, so that charge's energy and levels aren't settled.", "These numbers aren't settled, and are only for information. With the Fermi level at the valence-band top, the formation energy came out at 0.39 eV at a charge of 0. A localised carrier's energy is from an orbital of the distorted cell without it, and moves with its band edge from r²SCAN to HSE06. Counted from the valence-band top, the runs put the level (+1/0) at 3.46 eV.", "O₂ is taken as no richer than at 1000 K and 1 bar, and all else is at 0 K. With the Fermi level less than 3.07 eV above the valence-band top its energy is below zero, so it would form until it had pushed the Fermi level back."]}, "run_times": {"this_property": ["Our DFT code, r²SCAN single point (30 atoms, 24 k-points): 22 s on 4 vCPUs (AMD EPYC).", "Our DFT code, HSE06 single point (30 atoms, 32 k-points): 3.1 min on 16 vCPUs (AMD EPYC).", "Our DFT code, r²SCAN single point with band energies (30 atoms, 75 k-points, bands at 4 k-points): 14 s on 16 vCPUs (AMD EPYC).", "Our DFT code, r²SCAN DFPT Γ-point phonons, permittivity and Born charges with their ground state (30 atoms, 48 k-points, further k-points of its own for the field's response): 2.5 min on 16 vCPUs (AMD EPYC).", "Our DFT code, r²SCAN DFPT Γ-point phonons with their ground state (30 atoms, 192 k-points): 8.7 min on 16 vCPUs (AMD EPYC).", "pydefect, finite-size charge corrections, 17 runs: 2 to 4 s each on 4 vCPUs (Intel Xeon), summing to 53 s.", "Its runs, timed or not, include those on the perfect crystal, and any on an element, but not those behind its hull of competing phases."]}}